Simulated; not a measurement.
{"series": "Core levels after adsorption of Hf(NMe2)4 on the bare nonpolar faces of hexagonal semiconductors", "what_changes": "the compound", "about": "These values are gathered from the members' own records, and the series may have further members that aren't given here. A pair of members is compared in the methods that have both. The methods disagree on it if two put it in opposite orders, each by more than any stated margin, and it's otherwise too close to tell if one is within that margin. Signs are counted likewise. A percentage is null where the mean size is within the margin. Agreement between methods doesn't show that they're right.", "quantities": [{"quantity": "Hf 4f7/2 binding energy from the clean face's vacuum level, in eV", "methods_and_checks": ["Plane-wave PAW DFT in VASP 6.6.1, as the difference of total energies with and without a core hole, corrected on a surface for the hole's periodic images. Each functional takes the same structure, which r²SCAN+rVV10 in our DFT code relaxed, mostly from a learned potential's proposal. Each element's binding energies are tied to one measured line, so the functionals' agreement on their size shows little, and it's their changes between members that test them. The runs have a frozen core, and on our test molecules r²SCAN's 2p shifts of Al, Si, P and S were on average 6 to 7% larger than all-electron PySCF's, by up to 0.6 eV, and some metals' were off by as large a share or more. A small shift whose initial- and final-state parts nearly cancel can be off by a larger one. A member with unlike atoms of an element gives the sort that its note names. Unless the quantity names an element, that atom can be of another element from one member to the next, as the one that binds comes first. Outside metals each face has its own zero, its vacuum level, so a change of binding energy between faces includes that of their potentials, and spectra wouldn't show it as it stands. Members can differ in their site and coverage, and their own records have the known errors."], "members": [{"member": "bare 4H-SiC(11-20)", "note": "4f7/2 of Hf in Hf(NMe2)4, bonded to 4 N, and to C of the surface; its own record has a doubt; its sort is unchecked against measurements. Its energy was slow to settle, probably as electrons drifted into a level that the hole pulls down, so every functional's value may include some or all of that transfer.", "r²SCAN": 22.3, "HSE06": 22.37, "PBEsol": 21.95}, {"member": "bare AlN(10-10)", "note": "4f7/2 of Hf in Hf(NMe2)4, bonded to 4 N, and to 2 N of the surface; its own record has a doubt; its sort is unchecked against measurements", "r²SCAN": 21.51, "HSE06": 21.5, "PBEsol": 21.17}], "agreement": {"margin": 0.1, "all methods": {"on_each_member's_sign": {"agree": 2, "disagree": 0}, "on_each_pair's_order": {"agree": 1, "disagree": 0}}, "HSE06 against r²SCAN": {"on_each_member's_sign": {"agree": 2, "disagree": 0}, "on_each_pair's_order": {"agree": 1, "disagree": 0}, "mean_difference": 0.03, "mean_absolute_difference_as_percent_of_the_mean_size": 0.2, "mean_absolute_difference_in_changes_between_members_as_percent_of_their_mean_size": 10.1}, "PBEsol against r²SCAN": {"on_each_member's_sign": {"agree": 2, "disagree": 0}, "on_each_pair's_order": {"agree": 1, "disagree": 0}, "mean_difference": -0.345, "mean_absolute_difference_as_percent_of_the_mean_size": 1.6, "mean_absolute_difference_in_changes_between_members_as_percent_of_their_mean_size": 1.3}}}, {"quantity": "shift from free Hf(NMe2)4's Hf bonded to 4 N, in eV", "methods_and_checks": ["Plane-wave PAW DFT in VASP 6.6.1, as the difference of total energies with and without a core hole, corrected on a surface for the hole's periodic images. Each functional takes the same structure, which r²SCAN+rVV10 in our DFT code relaxed, mostly from a learned potential's proposal. Each element's binding energies are tied to one measured line, so the functionals' agreement on their size shows little, and it's their changes between members that test them. The runs have a frozen core, and on our test molecules r²SCAN's 2p shifts of Al, Si, P and S were on average 6 to 7% larger than all-electron PySCF's, by up to 0.6 eV, and some metals' were off by as large a share or more. A small shift whose initial- and final-state parts nearly cancel can be off by a larger one. A member with unlike atoms of an element gives the sort that its note names. Unless the quantity names an element, that atom can be of another element from one member to the next, as the one that binds comes first. Outside metals each face has its own zero, its vacuum level, so a change of binding energy between faces includes that of their potentials, and spectra wouldn't show it as it stands. Members can differ in their site and coverage, and their own records have the known errors."], "members": [{"member": "bare 4H-SiC(11-20)", "note": "4f7/2 of Hf in Hf(NMe2)4, bonded to 4 N, and to C of the surface; counted from free Hf(NMe2)4's Hf bonded to 4 N; its own record has a doubt; its sort is unchecked against measurements. Its energy was slow to settle, probably as electrons drifted into a level that the hole pulls down, so every functional's value may include some or all of that transfer.", "r²SCAN": 2.1, "HSE06": 2.18, "PBEsol": 2.03}, {"member": "bare AlN(10-10)", "note": "4f7/2 of Hf in Hf(NMe2)4, bonded to 4 N, and to 2 N of the surface; counted from free Hf(NMe2)4's Hf bonded to 4 N; its own record has a doubt; its sort is unchecked against measurements", "r²SCAN": 1.31, "HSE06": 1.31, "PBEsol": 1.25}], "agreement": {"margin": 0.1, "all methods": {"on_each_member's_sign": {"agree": 2, "disagree": 0}, "on_each_pair's_order": {"agree": 1, "disagree": 0}}, "HSE06 against r²SCAN": {"on_each_member's_sign": {"agree": 2, "disagree": 0}, "on_each_pair's_order": {"agree": 1, "disagree": 0}, "mean_difference": 0.04, "mean_absolute_difference_as_percent_of_the_mean_size": 2.3, "mean_absolute_difference_in_changes_between_members_as_percent_of_their_mean_size": 10.1}, "PBEsol against r²SCAN": {"on_each_member's_sign": {"agree": 2, "disagree": 0}, "on_each_pair's_order": {"agree": 1, "disagree": 0}, "mean_difference": -0.065, "mean_absolute_difference_as_percent_of_the_mean_size": 3.8, "mean_absolute_difference_in_changes_between_members_as_percent_of_their_mean_size": 1.3}}}, {"quantity": "N 1s binding energy from the clean face's vacuum level, in eV", "methods_and_checks": ["Plane-wave PAW DFT in VASP 6.6.1, as the difference of total energies with and without a core hole, corrected on a surface for the hole's periodic images. Each functional takes the same structure, which r²SCAN+rVV10 in our DFT code relaxed, mostly from a learned potential's proposal. Each element's binding energies are tied to one measured line, so the functionals' agreement on their size shows little, and it's their changes between members that test them. The runs have a frozen core, and on our test molecules r²SCAN's 2p shifts of Al, Si, P and S were on average 6 to 7% larger than all-electron PySCF's, by up to 0.6 eV, and some metals' were off by as large a share or more. A small shift whose initial- and final-state parts nearly cancel can be off by a larger one. A member with unlike atoms of an element gives the sort that its note names. Unless the quantity names an element, that atom can be of another element from one member to the next, as the one that binds comes first. Outside metals each face has its own zero, its vacuum level, so a change of binding energy between faces includes that of their potentials, and spectra wouldn't show it as it stands. Members can differ in their site and coverage, and their own records have the known errors."], "members": [{"member": "bare 4H-SiC(11-20)", "note": "1s of N in Hf(NMe2)4, bonded to 2 C and Hf, and to Si of the surface; its own record has a doubt; its sort is unchecked against measurements", "r²SCAN": 405.04, "HSE06": 405.11, "PBEsol": 405.13}, {"member": "bare AlN(10-10)", "note": "1s of N in Hf(NMe2)4, bonded to 2 C and Hf, and to Al of the surface; its own record has a doubt; its sort is unchecked against measurements", "r²SCAN": 403.56, "HSE06": 403.59, "PBEsol": 403.71}], "agreement": {"margin": 0.1, "all methods": {"on_each_member's_sign": {"agree": 2, "disagree": 0}, "on_each_pair's_order": {"agree": 1, "disagree": 0}}, "HSE06 against r²SCAN": {"on_each_member's_sign": {"agree": 2, "disagree": 0}, "on_each_pair's_order": {"agree": 1, "disagree": 0}, "mean_difference": 0.05, "mean_absolute_difference_as_percent_of_the_mean_size": 0.0, "mean_absolute_difference_in_changes_between_members_as_percent_of_their_mean_size": 2.7}, "PBEsol against r²SCAN": {"on_each_member's_sign": {"agree": 2, "disagree": 0}, "on_each_pair's_order": {"agree": 1, "disagree": 0}, "mean_difference": 0.12, "mean_absolute_difference_as_percent_of_the_mean_size": 0.0, "mean_absolute_difference_in_changes_between_members_as_percent_of_their_mean_size": 4.1}}}, {"quantity": "shift from free Hf(NMe2)4's N bonded to 2 C and Hf, in eV", "methods_and_checks": ["Plane-wave PAW DFT in VASP 6.6.1, as the difference of total energies with and without a core hole, corrected on a surface for the hole's periodic images. Each functional takes the same structure, which r²SCAN+rVV10 in our DFT code relaxed, mostly from a learned potential's proposal. Each element's binding energies are tied to one measured line, so the functionals' agreement on their size shows little, and it's their changes between members that test them. The runs have a frozen core, and on our test molecules r²SCAN's 2p shifts of Al, Si, P and S were on average 6 to 7% larger than all-electron PySCF's, by up to 0.6 eV, and some metals' were off by as large a share or more. A small shift whose initial- and final-state parts nearly cancel can be off by a larger one. A member with unlike atoms of an element gives the sort that its note names. Unless the quantity names an element, that atom can be of another element from one member to the next, as the one that binds comes first. Outside metals each face has its own zero, its vacuum level, so a change of binding energy between faces includes that of their potentials, and spectra wouldn't show it as it stands. Members can differ in their site and coverage, and their own records have the known errors."], "members": [{"member": "bare 4H-SiC(11-20)", "note": "1s of N in Hf(NMe2)4, bonded to 2 C and Hf, and to Si of the surface; counted from free Hf(NMe2)4's N bonded to 2 C and Hf; its own record has a doubt; its sort is unchecked against measurements", "r²SCAN": 2.09, "HSE06": 2.11, "PBEsol": 2.0}, {"member": "bare AlN(10-10)", "note": "1s of N in Hf(NMe2)4, bonded to 2 C and Hf, and to Al of the surface; counted from free Hf(NMe2)4's N bonded to 2 C and Hf; its own record has a doubt; its sort is unchecked against measurements", "r²SCAN": 0.6, "HSE06": 0.59, "PBEsol": 0.58}], "agreement": {"margin": 0.1, "all methods": {"on_each_member's_sign": {"agree": 2, "disagree": 0}, "on_each_pair's_order": {"agree": 1, "disagree": 0}}, "HSE06 against r²SCAN": {"on_each_member's_sign": {"agree": 2, "disagree": 0}, "on_each_pair's_order": {"agree": 1, "disagree": 0}, "mean_difference": 0.005, "mean_absolute_difference_as_percent_of_the_mean_size": 1.1, "mean_absolute_difference_in_changes_between_members_as_percent_of_their_mean_size": 2.0}, "PBEsol against r²SCAN": {"on_each_member's_sign": {"agree": 2, "disagree": 0}, "on_each_pair's_order": {"agree": 1, "disagree": 0}, "mean_difference": -0.055, "mean_absolute_difference_as_percent_of_the_mean_size": 4.1, "mean_absolute_difference_in_changes_between_members_as_percent_of_their_mean_size": 4.7}}}, {"quantity": "C 1s binding energy from the clean face's vacuum level, in eV", "methods_and_checks": ["Plane-wave PAW DFT in VASP 6.6.1, as the difference of total energies with and without a core hole, corrected on a surface for the hole's periodic images. Each functional takes the same structure, which r²SCAN+rVV10 in our DFT code relaxed, mostly from a learned potential's proposal. Each element's binding energies are tied to one measured line, so the functionals' agreement on their size shows little, and it's their changes between members that test them. The runs have a frozen core, and on our test molecules r²SCAN's 2p shifts of Al, Si, P and S were on average 6 to 7% larger than all-electron PySCF's, by up to 0.6 eV, and some metals' were off by as large a share or more. A small shift whose initial- and final-state parts nearly cancel can be off by a larger one. A member with unlike atoms of an element gives the sort that its note names. Unless the quantity names an element, that atom can be of another element from one member to the next, as the one that binds comes first. Outside metals each face has its own zero, its vacuum level, so a change of binding energy between faces includes that of their potentials, and spectra wouldn't show it as it stands. Members can differ in their site and coverage, and their own records have the known errors."], "members": [{"member": "bare 4H-SiC(11-20)", "note": "1s of C in Hf(NMe2)4, bonded to 3 H and N; its own record has a doubt; its sort is unchecked against measurements", "r²SCAN": 291.54, "HSE06": 291.56, "PBEsol": 291.44}, {"member": "bare AlN(10-10)", "note": "1s of C in Hf(NMe2)4, bonded to 3 H and N; its own record has a doubt; its sort is unchecked against measurements", "r²SCAN": 291.04, "HSE06": 291.03, "PBEsol": 291.03}], "agreement": {"margin": 0.1, "all methods": {"on_each_member's_sign": {"agree": 2, "disagree": 0}, "on_each_pair's_order": {"agree": 1, "disagree": 0}}, "HSE06 against r²SCAN": {"on_each_member's_sign": {"agree": 2, "disagree": 0}, "on_each_pair's_order": {"agree": 1, "disagree": 0}, "mean_difference": 0.005, "mean_absolute_difference_as_percent_of_the_mean_size": 0.0, "mean_absolute_difference_in_changes_between_members_as_percent_of_their_mean_size": 6.0}, "PBEsol against r²SCAN": {"on_each_member's_sign": {"agree": 2, "disagree": 0}, "on_each_pair's_order": {"agree": 1, "disagree": 0}, "mean_difference": -0.055, "mean_absolute_difference_as_percent_of_the_mean_size": 0.0, "mean_absolute_difference_in_changes_between_members_as_percent_of_their_mean_size": 18.0}}}, {"quantity": "shift from free Hf(NMe2)4's C bonded to 3 H and N, in eV", "methods_and_checks": ["Plane-wave PAW DFT in VASP 6.6.1, as the difference of total energies with and without a core hole, corrected on a surface for the hole's periodic images. Each functional takes the same structure, which r²SCAN+rVV10 in our DFT code relaxed, mostly from a learned potential's proposal. Each element's binding energies are tied to one measured line, so the functionals' agreement on their size shows little, and it's their changes between members that test them. The runs have a frozen core, and on our test molecules r²SCAN's 2p shifts of Al, Si, P and S were on average 6 to 7% larger than all-electron PySCF's, by up to 0.6 eV, and some metals' were off by as large a share or more. A small shift whose initial- and final-state parts nearly cancel can be off by a larger one. A member with unlike atoms of an element gives the sort that its note names. Unless the quantity names an element, that atom can be of another element from one member to the next, as the one that binds comes first. Outside metals each face has its own zero, its vacuum level, so a change of binding energy between faces includes that of their potentials, and spectra wouldn't show it as it stands. Members can differ in their site and coverage, and their own records have the known errors."], "members": [{"member": "bare 4H-SiC(11-20)", "note": "1s of C in Hf(NMe2)4, bonded to 3 H and N; counted from free Hf(NMe2)4's C bonded to 3 H and N (the mean of 8 such atoms, at 290.92 eV in r²SCAN, which lie from 290.85 to 290.98); its own record has a doubt; its sort is unchecked against measurements", "r²SCAN": 0.62, "HSE06": 0.62, "PBEsol": 0.55}, {"member": "bare AlN(10-10)", "note": "1s of C in Hf(NMe2)4, bonded to 3 H and N; counted from free Hf(NMe2)4's C bonded to 3 H and N (the mean of 8 such atoms, at 290.92 eV in r²SCAN, which lie from 290.85 to 290.98); its own record has a doubt; its sort is unchecked against measurements", "r²SCAN": 0.12, "HSE06": 0.1, "PBEsol": 0.13}], "agreement": {"margin": 0.1, "all methods": {"on_each_member's_sign": {"agree": 1, "disagree": 0, "too_close_to_tell": 1}, "on_each_pair's_order": {"agree": 1, "disagree": 0}}, "HSE06 against r²SCAN": {"on_each_member's_sign": {"agree": 1, "disagree": 0, "too_close_to_tell": 1}, "on_each_pair's_order": {"agree": 1, "disagree": 0}, "mean_difference": -0.01, "mean_absolute_difference_as_percent_of_the_mean_size": 2.7, "mean_absolute_difference_in_changes_between_members_as_percent_of_their_mean_size": 4.0}, "PBEsol against r²SCAN": {"on_each_member's_sign": {"agree": 2, "disagree": 0}, "on_each_pair's_order": {"agree": 1, "disagree": 0}, "mean_difference": -0.03, "mean_absolute_difference_as_percent_of_the_mean_size": 10.8, "mean_absolute_difference_in_changes_between_members_as_percent_of_their_mean_size": 16.0}}}, {"quantity": "shift from the substrate's own line, of a surface atom that the species has changed, in eV", "methods_and_checks": ["Plane-wave PAW DFT in VASP 6.6.1, as the difference of total energies with and without a core hole, corrected on a surface for the hole's periodic images. Each functional takes the same structure, which r²SCAN+rVV10 in our DFT code relaxed, mostly from a learned potential's proposal. Each element's binding energies are tied to one measured line, so the functionals' agreement on their size shows little, and it's their changes between members that test them. The runs have a frozen core, and on our test molecules r²SCAN's 2p shifts of Al, Si, P and S were on average 6 to 7% larger than all-electron PySCF's, by up to 0.6 eV, and some metals' were off by as large a share or more. A small shift whose initial- and final-state parts nearly cancel can be off by a larger one. A member with unlike atoms of an element gives the sort that its note names. Unless the quantity names an element, that atom can be of another element from one member to the next, as the one that binds comes first. Outside metals each face has its own zero, its vacuum level, so a change of binding energy between faces includes that of their potentials, and spectra wouldn't show it as it stands. Members can differ in their site and coverage, and their own records have the known errors."], "members": [{"member": "bare 4H-SiC(11-20)", "note": "2p3/2 of surface Si bonded to 3 C, and to N of the species; its own record has a doubt; its sort is unchecked against measurements", "r²SCAN": 0.16, "HSE06": 0.18, "PBEsol": 0.11}, {"member": "bare AlN(10-10)", "note": "2p3/2 of surface Al bonded to 3 N, and to N of the species; the mean of 2 at -0.14 and 1 at 0.57 in r²SCAN; its own record has a doubt; its sort is unchecked against measurements", "r²SCAN": 0.1, "HSE06": 0.12, "PBEsol": 0.09}], "agreement": {"margin": 0.1, "all methods": {"on_each_member's_sign": {"agree": 1, "disagree": 0, "too_close_to_tell": 1}, "on_each_pair's_order": {"agree": 0, "disagree": 0, "too_close_to_tell": 1}}, "HSE06 against r²SCAN": {"on_each_member's_sign": {"agree": 1, "disagree": 0, "too_close_to_tell": 1}, "on_each_pair's_order": {"agree": 0, "disagree": 0, "too_close_to_tell": 1}, "mean_difference": 0.02, "mean_absolute_difference_as_percent_of_the_mean_size": 15.4, "mean_absolute_difference_in_changes_between_members_as_percent_of_their_mean_size": null}, "PBEsol against r²SCAN": {"on_each_member's_sign": {"agree": 1, "disagree": 0, "too_close_to_tell": 1}, "on_each_pair's_order": {"agree": 0, "disagree": 0, "too_close_to_tell": 1}, "mean_difference": -0.03, "mean_absolute_difference_as_percent_of_the_mean_size": 23.1, "mean_absolute_difference_in_changes_between_members_as_percent_of_their_mean_size": null}}}]}